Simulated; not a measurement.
{"formula": "ZrCo3B2", "space_group": "P6/mmm", "property": "phonon spectrum", "method": {"name": "harmonic phonons by finite displacements in r²SCAN", "program": "Our DFT code for the forces and phonopy 4.13 for the interpolation, with our own scripts for the force constants and sums", "known_error": "In our tests of r²SCAN, 11 of 136 crystals with a measured structure had an imaginary mode, and in 7 crystals whose lowest mode was at 20i to 73i cm⁻¹, VASP's lay within 9 cm⁻¹ of it."}, "notes": ["The force constants are from frozen waves at 12 distinct wavevectors, on a superlattice that is at least 12 Å across.", "The electrons are smeared by 0.15 eV, which weakens any anomaly that comes from the Fermi surface.", "The zone's boundary is listed only where a wave doubles the cell.", "In a metal an imaginary mode can depend on the functional: in our test on a compound without moments, one of about 70i cm⁻¹ in r²SCAN was a real 75 in PBEsol.", "The k-points can move a metal's low modes far: in our tests a denser mesh raised one by half in one metal, and made a large imaginary one real in another.", "The dispersion's lines are in the reciprocal axes of the conventional cell, and run from Γ up to the wave that doubles the primitive cell. A point with * is interpolated, which is least sure for the lowest branches, and can make a real mode imaginary.", "A negative frequency is an imaginary one.", "The remaining notes are on the crystal's structure and ground state.", "A real form can lie above another if it is made at high pressure or temperature. DFT can also misrank two forms, as r²SCAN puts rutile above anatase, and hcp Co above bcc.", "r²SCAN puts the magnetic metals Cr, Fe and Co too low in energy beside many of their compounds, so one that has been made can seem unstable, most of all where that element is among its competing phases."], "caution": "Some of these results are doubtful; see the notes after them.", "structure": {"cell": {"a": 4.834, "c": 3.008}, "sites": [["Zr", "1a", 0, 0, 0], ["Co", "3g", 0.5, 0, 0.5], ["B", "2c", "1/3", "2/3", 0]], "relaxed_in": "r²SCAN", "starting_structure": "a calculated one from the Materials Project"}, "values": {"has_imaginary_modes": true, "most_imaginary_frequency_cm-1": -90, "most_imaginary_at": "A", "highest_frequency_cm-1": 735, "optical_frequencies_at_gamma_cm-1": [148, 163, 172, 172, 218, 218, 304, 304, 407, 407, 421, 524, 524, 606, 660], "frequencies_at_zone_boundary_cm-1": {"A": [-90, -90, 142, 142, 157, 163, 163, 227, 271, 330, 330, 356, 470, 470, 473, 473, 653, 735], "L": [-39, 94, 113, 135, 154, 180, 230, 236, 254, 302, 330, 361, 471, 471, 473, 478, 662, 688], "M": [123, 131, 138, 170, 175, 203, 216, 221, 228, 267, 314, 375, 408, 474, 489, 505, 616, 636]}, "dispersion_cm-1": {"(ζ, 0, 0)": {"ζ = 0": [0, 0, 0, 148, 163, 172, 172, 218, 218, 304, 304, 407, 407, 421, 524, 524, 606, 660], "ζ = 1/8*": [46, 46, 76, 152, 163, 173, 178, 218, 218, 300, 304, 408, 415, 417, 521, 521, 606, 658], "ζ = 1/4": [83, 87, 138, 154, 164, 185, 194, 215, 218, 290, 303, 404, 409, 436, 514, 514, 608, 651], "ζ = 3/8*": [109, 119, 146, 166, 169, 208, 209, 216, 217, 276, 307, 386, 409, 459, 501, 507, 612, 642], "ζ = 1/2": [123, 131, 138, 170, 175, 203, 216, 221, 228, 267, 314, 375, 408, 474, 489, 505, 616, 636]}, "(ζ, ζ, 0)": {"ζ = 0": [0, 0, 0, 148, 163, 172, 172, 218, 218, 304, 304, 407, 407, 421, 524, 524, 606, 660], "ζ = 1/6*": [99, 102, 144, 163, 164, 177, 206, 214, 217, 284, 306, 398, 409, 443, 511, 511, 609, 648], "ζ = 1/4": [128, 136, 164, 173, 173, 189, 205, 215, 232, 260, 323, 375, 407, 469, 499, 501, 617, 636], "ζ = 1/3*": [134, 155, 155, 191, 191, 193, 193, 214, 239, 242, 349, 349, 404, 487, 487, 494, 626, 626], "ζ = 1/2": [123, 131, 138, 170, 175, 203, 216, 221, 228, 267, 314, 375, 408, 474, 489, 505, 616, 636]}, "(0, 0, ζ)": {"ζ = 0": [0, 0, 0, 148, 163, 172, 172, 218, 218, 304, 304, 407, 407, 421, 524, 524, 606, 660], "ζ = 1/8*": [61, 61, 96, 149, 172, 172, 179, 204, 204, 312, 312, 413, 414, 414, 509, 509, 629, 652], "ζ = 1/4": [106, 106, 151, 151, 153, 171, 171, 173, 215, 323, 323, 390, 436, 436, 484, 484, 644, 679], "ζ = 3/8*": [32, 32, 132, 132, 156, 167, 167, 215, 253, 329, 329, 365, 462, 462, 471, 471, 648, 720], "ζ = 1/2": [-90, -90, 142, 142, 157, 163, 163, 227, 271, 330, 330, 356, 470, 470, 473, 473, 653, 735]}}, "density_of_states": {"bin_width_cm-1": 40, "percent_of_modes": [0, 1, 7, 13, 14, 10, 4, 5, 6, 4, 4, 13, 5, 0, 0, 2, 7, 2, 0], "percent_imaginary": 1.1}, "mean_frequency_cm-1": null, "zero_point_energy_meV_per_atom": null, "vibrational_entropy_J_per_K_mol_atoms": null, "isochoric_heat_capacity_J_per_K_mol_atoms": null}, "ground_state": {"method": "r²SCAN", "program": "our DFT code", "energy_above_hull_meV_per_atom": 57, "magnetic_order": "none"}, "notes_on_the_results": {"notes": ["The imaginary modes weren't calculated again with more k-points, although too few can make one where the bands are steep.", "There are imaginary modes at 4 of the 12 wavevectors that were calculated. The lowest calculated mode is 90i cm⁻¹ at A. It has 83% of its kinetic energy on Co and 17% on B, and moves the atoms mostly along c. B moves furthest. So the crystal, as calculated, would distort at 0 K, unless zero-point motion prevents it. Heat can make such a structure stable, which harmonic phonons can't show.", "The sums over the modes don't count as values, since they need every mode to be real. With every imaginary mode, which is 1.1% of all, taken as a real one of the same size, the sums over the zone give a mean frequency of 314 cm⁻¹, a zero-point energy of 58.4 meV per atom, and at 298 K an entropy of 21.8 and a heat capacity of 20.1 J/(K·mol of atoms). The lowest gap in the spectrum runs from 524 to 606 cm⁻¹.", "The remaining notes are on the crystal's structure and ground state.", "Another structure of this formula, one from the Materials Project in space group R-3m, lies 10 meV per atom below the crystal."]}, "run_times": {"this_property": ["Our DFT code, r²SCAN single point (6 atoms, 2,304 k-points): 13 s on 4 vCPUs (AMD EPYC).", "Our DFT code, r²SCAN single point, 43 runs: from 17 s (6 atoms, 2,304 k-points) to 5.2 min (24 atoms, 576 k-points) on 16 vCPUs, summing to 63 min.", "phonopy, phonon spectrum and thermal properties from given force constants (6 atoms): 2 s on 4 vCPUs (Intel Xeon).", "phonopy, phonon density of states from given force constants (6 atoms): 2 s on 4 vCPUs (Intel Xeon).", "phonopy, phonon dispersion from given force constants (6 atoms): 1 s on 4 vCPUs (Intel Xeon).", "Together these used 17 vCPU-hours."]}}